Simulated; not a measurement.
{"formula": "Yb2O2S", "space_group": "P-3m1", "property": "Bader charges", "method": {"name": "r²SCAN, with Bader's analysis of the density", "program": "our DFT code", "known_error": "In our tests on over 100 crystals, our DFT code's and VASP's mean charges of an element differed by 0.01 e in the median, and by about 0.3 e at most, in perchlorates, where our DFT code's match a calculation with all the electrons."}, "notes": ["A Bader charge is not an oxidation state: in a salt it's usually smaller, and in an alloy it also counts how the atoms share the space.", "Our own script averages the atoms' charges, and gives any maximum of the density on a bond between two like atoms of a non-metal or metalloid to those atoms.", "The values leave out spin–orbit coupling.", "The remaining notes are on the crystal's structure and ground state.", "r²SCAN binds trivalent Yb too weakly, by about 0.6 eV for each Yb atom beyond its usual error, and divalent YbCl₂ by 0.4, in our tests against measurement. It also puts Yb's filled 4f levels too high, which narrows the gap of a compound of divalent Yb or closes it.", "The ground state's two gaps alone don't show whether spin–orbit coupling has inverted the bands.", "Beside the open 4f shell of trivalent Ce, Eu or Yb, the gap in r²SCAN usually opens at the 4f levels, and was 4 to 8 times too narrow in our tests on five oxides.", "r²SCAN can choose the wrong magnetic order, or give one to a crystal that really has none."], "caution": "The crystal's structure or ground state is in some doubt; see the notes after the results.", "structure": {"cell": {"a": 3.726, "c": 6.475}, "sites": [["Yb", "2d", "1/3", "2/3", 0.2822], ["O", "2d", "1/3", "2/3", 0.6296], ["S", "1a", 0, 0, 0]], "relaxed_in": "r²SCAN", "starting_structure": "a calculated one from the Materials Project"}, "values": {"mean_charges_e": {"Yb": 2.07, "O": -1.39, "S": -1.36}, "mean_basin_volumes_Å3": {"Yb": 12.8, "O": 13.5, "S": 25.3}}, "ground_state": {"method": "r²SCAN", "program": "our DFT code", "energy_above_hull_meV_per_atom": 0, "magnetic_order": "antiferromagnetic", "kind_of_order_is_decided_in_this_method": false}, "notes_on_the_results": {"notes": ["The remaining notes are on the crystal's structure and ground state.", "The magnetic order is undecided, since the lowest states are too close to rank with confidence."]}, "run_times": {"this_property": ["Our DFT code, r²SCAN single point with Bader charges (10 atoms, 676 k-points, spin-polarised): 18 s on 16 vCPUs (AMD EPYC)."]}}